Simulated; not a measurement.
{"formula": "Mg2Fe3Ge", "space_group": "P6_3/mmc", "property": "magnetic ground state among collinear orders", "method": {"name": "r²SCAN", "program": "dft", "known_error": "On metals of V to Ni other than oxides and halides in our tests, it told rightly whether a magnet has a net moment or is an antiferromagnet in 82 of 96, made strong magnets' net moments 14% too large on average, and gave moments to 13 of 22 that have no magnetic order. Its competing phases and elements may have used any of our builds. Put on one zero, their energies agreed within 0.13 meV per atom in nine of ten, but about one magnetic run in fifty ended in another state."}, "notes": ["The moments are spins alone, and a site's is that within a sphere whose radius is about 0.4 of its atom's shortest bond.", "r²SCAN puts the magnetic metals Cr, Fe and Co too low in energy beside many of their compounds, so one that has been made can seem unstable, most of all where that element is among its competing phases.", "Plain r²SCAN's moments in the antiferromagnetic metals that we tested were about right where the measured ones are large, but 1 to 2 μB too high where those are about 2 μB or less. Plain r²SCAN also gives moments, small or large, to many metals that have no magnetic order."], "caution": "Some of these results are doubtful; see the notes after them.", "values": {"magnetic_order": "antiferromagnetic", "kind_of_order_is_decided_in_this_method": true, "net_moment_μB_per_formula_unit": 0.0, "site_moments_μB": {"Fe": [2.75, -2.75]}, "list_of_orders": [{"order": "the ground state's order (spins opposed in none of the Fe–Fe pairs at 2.48 Å, none at 2.56 Å, all at 4.32 Å and none at 4.36 Å)", "energy_meV_per_magnetic_atom": -36}, {"order": "spins opposed in none of the Fe–Fe pairs at 2.48 Å, 2/3 at 2.56 Å, 2/3 at 4.32 Å and 2/3 at 4.36 Å", "energy_meV_per_magnetic_atom": -13.7}, {"order": "spins opposed in none of the Fe–Fe pairs at 2.48 Å, none at 2.56 Å, half at 4.32 Å and none at 4.36 Å", "energy_meV_per_magnetic_atom": -1.4}, {"order": "parallel spins", "energy_meV_per_magnetic_atom": 0}]}, "structure": {"cell": {"a": 5.05, "c": 8.157}, "sites": [["Mg", "4f", "1/3", "2/3", 0.0626], ["Fe", "6h", 0.8344, 0.6688, 0.25], ["Ge", "2a", 0, 0, 0]], "relaxed_in": "r²SCAN", "starting_structure": "a calculated one from the Alexandria database"}, "ground_state": {"method": "r²SCAN", "program": "dft", "energy_above_hull_meV_per_atom": 146}, "notes_on_the_results": {"notes": ["By their coarse meshes of k-points, the list's energies can be several meV off.", "Spins are parallel out to 2.54 Å, and opposed in all of the Fe–Fe pairs at 4.33 Å and in none at 4.37 Å. The spins form alternating (001) layers, 4.1 Å apart.", "This is the lowest state found from 14 collinear starts. The list's distances and energies, per Fe, are from rougher runs with fewer k-points, on the structure relaxed from parallel spins. With the two compared states relaxed and with the full k-points, this state lies 47 meV per Fe below parallel spins. The list leaves out further states, from +38 up."]}}